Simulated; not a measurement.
{"formula": "Cs", "space_group": "Im-3m", "property": "the elastic constants, and the bulk, shear and Young's moduli", "method": {"name": "small strains, starting from the crystal as relaxed in PBE", "program": "our DFT code", "run_in": "PBE", "as_run": ["Our DFT code strained the relaxed crystal, in PBE."], "by_quantity": ["elastic constant C₁₁, elastic constant C₁₂, elastic constant C₁₃, elastic constant C₃₃, elastic constant C₄₄, elastic constant C₆₆: PBE; from a calculation that gave no moduli"], "in_general": "The cell is strained slightly along each independent direction, its atoms are relaxed, and the elastic constants are read from the stresses, in the ground state's own method and magnetic order. The moduli are Hill's means for a dense polycrystal at 0 K. They say how a perfect crystal gives at first, and nothing of when it yields or breaks. Our DFT code, VASP or ABINIT gives the forces and stresses, and our own scripts fit the constants to them. Outside our DFT code they also relax the atoms, and they correct VASP's stress for its cutoff."}, "notes": ["Our DFT code strained the relaxed crystal, in PBE."], "caution": "Some of these results are doubtful; see the notes after them.", "structure": {"cell": {"a": 6.156}, "sites": [["Cs", "2a", 0, 0, 0]], "relaxed_in": "PBE", "starting_structure": "a measured one from the Crystallography Open Database"}, "values": {"bulk_modulus_in_GPa": null, "shear_modulus_in_GPa": null, "Young's_modulus_in_GPa": null}, "notes_on_the_results": {"notes": ["Elastic constants in GPa (atoms relaxed under strains of about 2%): C₁₁ = 2.1, C₁₂ = 1.9, C₄₄ = 1.4.", "Hill's mean would give a bulk modulus of 2.0 GPa and a shear modulus of 0.6 GPa. Those may be far off, and don't count as results, since a strain in the proportions ε₁ = ε₂ = −0.5, ε₃ = 1 costs too little to tell whether the crystal is mechanically stable."]}, "run_times": {"this_calculation": ["Our DFT code, PBE relaxation in a fixed cell for the elastic constants, 2 runs (1 atom, 16×16×16 k-mesh, 1 step): 8 to 17 s each on 4 vCPUs."]}}